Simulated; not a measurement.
{"material": "amorphous SiO₂/largely crystalline HfO₂ with an oxide layer of 75% Dy and 25% Na", "family": "dipole layers between amorphous silica and largely crystalline hafnia", "design": {"dopant": "Na", "codopant": "Dy", "share": 75}, "added_cations_1e14_per_cm2": {"Dy": 5.44, "Na": 1.81}, "method": "Learned potentials made this structure. NEP89 quenched the two films, and PET-MAD relaxed them, and then, with every mass set to 25 u, melted the middle of the stack at 5000 K, held it at 3200 K for 4.5 ps, cooled it to 1400 K in 9 ps and then to 100 K, and relaxed it. r²SCAN in our DFT code at 500 eV (PAW, Γ point, dipole correction) then relaxed it for up to 12 steps, towards 0.12 eV/Å. Atoms tagged 0 stayed where the potentials put them, and those tagged 2 moved as one body. The undoped stacks' and crystalline oxides' values were calculated beforehand in our DFT code, with the same PAW files. A threshold shift is the vacuum step of a blank, which is the same stack with a layer of HfO₂, less this stack's. The learned potential is poor for open 4f shells, so it melted Y in place of Dy, and only the DFT relaxation tells the two apart. There Dy is trivalent, with its 4f electrons held in the core, so their levels are left out of the gap.", "check_against_measurements": "This method missed its check: for six elements, differences between mean shifts were 0.32 V off, where 0.25 was allowed and predicting no change gives 0.44. That supports a large change's direction, and not its size. The other quantities are unchecked. Measured with Dy alone, in other stacks: about −0.25 V from a 1 nm cap, of which an unknown share reached the interface (Van Elshocht et al., Journal of Vacuum Science and Technology B 27, 209, 2009). No measured shift was compared for Na.", "limits": "There is no silicon channel, gate metal or fixed charge, and the layer was put at the interface by hand. The potentials have no explicit long-range electrostatics. PET-MAD's energies favour large dipoles more than r²SCAN's do, so it probably exaggerates differences between layers. The slab's free faces can set its gap. The melt's height is fixed by an assumed volume for each oxide, which the added thickness mostly repeats.", "note": "This is one small glass. Its step scatters from glass to glass by 0.6 to 1.2 V, depending on the layer, so only the mean of many is a prediction. A state's shares are as our DFT code divides it among the atoms, and another division would give other shares.", "caution": "Some of these results are doubtful; see the notes after them.", "zero_of_the_shifts": "The blank only adds HfO₂ to HfO₂, which should shift nothing, yet its vacuum step lies 0.26 ± 0.05 V from that of the stack with no layer, for an unknown cause. So the zero of these shifts is unsure by about that much, and those from the blank were mostly more negative than the measured ones.", "threshold_shift_of_all_cells_V": {"mean": -0.84, "standard_error": 0.089, "cells": 127, "mean_from_the_stack_with_no_layer": -0.579}, "r2SCAN": {"vacuum_step_hafnia_less_silica_eV": -0.843, "slab_gap_eV": 4.469, "highest_filled_state_shares": {"O": 0.96, "Si": 0.0, "Hf": 0.04, "Dy": 0.0, "Na": 0.0}, "lowest_empty_state_shares": {"O": 0.39, "Si": 0.0, "Hf": 0.61, "Dy": 0.01, "Na": 0.0}, "threshold_shift_V": -0.847, "largest_force_left_eV_per_angstrom": 0.109, "dopants": {"Dy": {"effective_coordination_number": 6.07, "oxygen_bond_angstrom": 2.286, "share_of_its_oxygens_on_Si": 0.35, "share_of_its_oxygens_on_Hf": 0.69}, "Na": {"effective_coordination_number": 3.61, "oxygen_bond_angstrom": 2.346, "share_of_its_oxygens_on_Si": 0.56, "share_of_its_oxygens_on_Hf": 0.33}}, "Si_O_Si_bridges": 45, "oxygens_on_one_Si": 7, "O_O_bonds": 0}, "structure_from_the_learned_potentials": {"cell_angstrom": [10.5, 10.5, 28.0], "elements": "O O O O O O O O O Si O O Si Si O Si Si Si O O O O O O O Si O O O O O Si O O O O O O O O O O Si Si Si O Si O O O Si O O O Si Si O O Si Si Si O Si O Si Si O O Si O Si Si O Hf O O O O O O O Hf Hf O O O Hf Hf O Hf O O O Hf Hf O Hf O O O Hf O O O O O O Hf O O O O Hf O O Hf O Hf Hf O O O O Hf O Hf O O O O O Hf O Hf Hf O Hf Hf O Hf O Hf O O Dy Dy Dy O Dy O Dy O O O O Na O O O Na Dy O", "tags": "100100010010101110101101110110001101111000110010000000101110111110110000222121121221112121122211111112121211212221111122122112111222221221222122111111111111111111", "positions_angstrom": [[4.356, 2.936, 8.628], [7.977, 2.748, 6.64], [0.426, 9.484, 7.222], [1.943, 8.549, 12.458], [2.584, 2.646, 5.512], [4.185, 0.449, 5.974], [9.515, 9.741, 5.036], [1.676, 5.576, 9.724], [2.039, 4.202, 7.539], [7.746, 1.691, 7.835], [10.335, 9.958, 12.237], [6.371, 1.012, 7.379], [3.29, 1.645, 8.902], [0.568, 9.525, 5.596], [5.843, 3.972, 13.264], [5.093, 4.352, 9.051], [1.913, 5.407, 11.311], [9.56, 9.828, 8.01], [6.309, 10.451, 10.341], [1.297, 8.131, 5.098], [6.176, 8.081, 9.816], [4.139, 0.402, 9.37], [8.597, 4.931, 5.398], [8.334, 8.516, 11.451], [7.472, 2.209, 9.328], [2.678, 2.363, 11.721], [0.085, 3.268, 6.01], [6.773, 6.806, 12.147], [3.164, 6.441, 11.658], [8.351, 9.051, 7.254], [9.152, 0.88, 7.84], [5.559, 10.349, 6.632], [4.275, 2.138, 12.049], [8.222, 6.3, 9.923], [2.138, 6.81, 7.274], [2.327, 2.087, 10.16], [9.821, 9.418, 9.55], [6.796, 2.204, 11.773], [2.438, 3.989, 11.891], [9.245, 4.48, 7.982], [2.243, 1.184, 7.665], [7.773, 6.522, 7.35], [7.292, 7.408, 10.734], [0.029, 6.029, 13.65], [9.147, 3.828, 6.474], [1.614, 5.299, 5.216], [5.525, 3.167, 11.929], [8.038, 7.598, 5.013], [1.598, 0.23, 5.263], [6.657, 4.666, 8.609], [1.607, 3.85, 6.02], [4.051, 5.562, 8.532], [10.165, 6.702, 6.378], [6.602, 9.758, 5.492], [7.226, 1.226, 10.58], [1.216, 6.734, 5.939], [1.026, 9.684, 14.652], [1.254, 5.852, 14.686], [5.139, 9.504, 9.53], [2.69, 1.112, 6.095], [3.384, 8.082, 11.874], [0.556, 5.723, 12.118], [9.283, 9.743, 11.026], [3.947, 8.841, 10.602], [0.622, 9.002, 13.243], [8.066, 5.465, 8.53], [5.209, 4.263, 10.731], [8.684, 0.733, 11.07], [8.619, 6.443, 5.977], [5.19, 9.317, 7.863], [2.451, 5.576, 8.287], [8.099, 9.102, 5.643], [5.516, 4.147, 21.17], [4.046, 7.648, 22.557], [2.75, 2.401, 22.932], [6.693, 7.46, 17.26], [5.192, 9.397, 22.983], [8.766, 4.101, 16.826], [6.449, 6.185, 14.913], [8.045, 4.149, 20.98], [1.05, 2.918, 15.118], [6.632, 5.897, 21.461], [1.382, 2.4, 21.457], [1.437, 2.398, 19.392], [1.644, 5.96, 19.376], [8.94, 2.199, 14.805], [1.383, 9.399, 21.455], [10.185, 2.685, 16.67], [10.444, 2.397, 22.984], [2.452, 0.778, 18.814], [6.184, 4.178, 17.192], [2.751, 9.402, 22.93], [2.749, 5.903, 22.931], [4.046, 0.647, 22.56], [2.382, 4.385, 15.745], [3.884, 2.7, 18.697], [2.497, 4.126, 18.879], [1.286, 0.776, 17.012], [9.08, 5.457, 13.987], [6.734, 0.521, 17.208], [7.92, 7.593, 18.837], [2.796, 7.649, 20.973], [1.56, 9.471, 19.31], [5.191, 5.897, 22.983], [3.853, 5.793, 15.008], [8.0, 5.9, 22.936], [6.724, 2.324, 19.133], [5.204, 2.24, 17.212], [0.266, 4.15, 21.171], [9.195, 0.838, 16.929], [0.267, 7.65, 21.17], [10.444, 9.399, 22.983], [9.297, 7.649, 22.563], [1.133, 8.054, 16.894], [9.443, 9.183, 18.434], [5.237, 6.018, 16.625], [9.226, 2.482, 18.755], [7.7, 0.66, 15.332], [4.045, 4.146, 22.561], [8.046, 0.649, 20.978], [6.993, 9.887, 13.989], [8.002, 2.401, 22.938], [8.047, 7.648, 20.978], [10.401, 9.663, 16.633], [1.143, 4.036, 17.345], [6.633, 2.399, 21.463], [4.125, 0.447, 17.837], [6.86, 9.417, 19.299], [6.985, 5.814, 19.347], [2.796, 0.649, 20.974], [5.518, 0.649, 21.171], [9.298, 0.648, 22.561], [0.267, 0.649, 21.167], [1.381, 5.9, 21.457], [0.717, 7.594, 18.783], [5.192, 2.398, 22.987], [6.634, 9.398, 21.46], [8.133, 0.719, 18.773], [5.52, 7.648, 21.169], [9.296, 4.148, 22.564], [8.001, 9.401, 22.935], [7.823, 4.027, 18.665], [2.793, 4.149, 20.976], [10.443, 5.899, 22.985], [5.039, 5.956, 13.138], [7.506, 4.024, 14.952], [2.878, 8.029, 15.262], [9.558, 6.539, 18.572], [7.833, 7.853, 14.012], [1.933, 1.489, 12.814], [5.368, 9.282, 17.443], [4.319, 8.103, 13.183], [10.198, 7.689, 13.552], [6.322, 2.139, 15.378], [3.527, 5.037, 17.391], [5.04, 10.377, 13.17], [3.838, 9.936, 15.278], [3.684, 2.75, 15.859], [4.093, 7.64, 16.966], [10.188, 1.907, 12.933], [2.46, 1.093, 15.013], [8.872, 9.184, 15.521]]}, "structure_after_r2SCAN": {"cell_angstrom": [10.5, 10.5, 28.0], "elements": "O O O O O O O O O Si O O Si Si O Si Si Si O O O O O O O Si O O O O O Si O O O O O O O O O O Si Si Si O Si O O O Si O O O Si Si O O Si Si Si O Si O Si Si O O Si O Si Si O Hf O O O O O O O Hf Hf O O O Hf Hf O Hf O O O Hf Hf O Hf O O O Hf O O O O O O Hf O O O O Hf O O Hf O Hf Hf O O O O Hf O Hf O O O O O Hf O Hf Hf O Hf Hf O Hf O Hf O O Dy Dy Dy O Dy O Dy O O O O Na O O O Na Dy O", "tags": "100100010010101110101101110110001101111000110010000000101110111110110000222121121221112121122211111112121211212221111122122112111222221221222122111111111111111111", "positions_angstrom": [[4.381, 2.943, 8.568], [7.977, 2.748, 6.64], [0.426, 9.484, 7.222], [1.789, 8.665, 12.066], [2.584, 2.646, 5.512], [4.185, 0.449, 5.974], [9.515, 9.741, 5.036], [1.614, 5.57, 9.675], [2.039, 4.202, 7.539], [7.746, 1.691, 7.835], [10.279, 10.168, 12.238], [6.371, 1.012, 7.379], [3.311, 1.667, 8.866], [0.568, 9.525, 5.596], [5.769, 4.09, 13.204], [5.094, 4.358, 9.023], [1.844, 5.426, 11.262], [9.56, 9.828, 8.01], [6.232, 10.495, 10.433], [1.297, 8.131, 5.098], [6.238, 8.145, 9.813], [4.155, 0.432, 9.348], [8.597, 4.931, 5.398], [8.364, 8.628, 11.417], [7.398, 2.241, 9.299], [2.664, 2.406, 11.645], [0.085, 3.268, 6.01], [6.854, 6.931, 12.174], [3.079, 6.466, 11.579], [8.351, 9.051, 7.254], [9.152, 0.88, 7.84], [5.559, 10.349, 6.632], [4.251, 2.188, 12.016], [8.228, 6.322, 9.918], [2.138, 6.81, 7.274], [2.342, 2.157, 10.085], [9.874, 9.466, 9.546], [6.769, 2.262, 11.769], [2.38, 4.018, 11.85], [9.245, 4.48, 7.982], [2.243, 1.184, 7.665], [7.773, 6.522, 7.35], [7.357, 7.483, 10.737], [0.036, 6.189, 13.553], [9.147, 3.828, 6.474], [1.614, 5.299, 5.216], [5.491, 3.228, 11.911], [8.038, 7.598, 5.013], [1.598, 0.23, 5.263], [6.657, 4.666, 8.609], [1.607, 3.85, 6.02], [4.051, 5.562, 8.532], [10.165, 6.702, 6.378], [6.602, 9.758, 5.492], [7.166, 1.278, 10.566], [1.216, 6.734, 5.939], [1.222, 9.763, 14.463], [1.337, 6.044, 14.499], [5.143, 9.512, 9.514], [2.69, 1.112, 6.095], [3.258, 8.123, 11.697], [0.466, 5.738, 12.03], [9.301, 9.853, 10.996], [3.916, 8.77, 10.415], [0.647, 9.144, 13.097], [8.066, 5.465, 8.53], [5.176, 4.296, 10.693], [8.646, 0.812, 10.968], [8.619, 6.443, 5.977], [5.19, 9.317, 7.863], [2.451, 5.576, 8.287], [8.099, 9.102, 5.643], [5.524, 4.408, 20.885], [4.054, 7.909, 22.272], [2.759, 2.662, 22.647], [6.912, 7.793, 16.739], [5.201, 9.659, 22.698], [8.857, 4.383, 16.602], [6.435, 6.261, 14.754], [8.054, 4.41, 20.695], [1.13, 3.107, 14.875], [6.641, 6.159, 21.176], [1.39, 2.662, 21.172], [1.48, 2.598, 19.096], [1.618, 6.177, 19.093], [8.986, 2.464, 14.632], [1.391, 9.661, 21.17], [10.239, 2.955, 16.44], [10.452, 2.659, 22.699], [2.604, 1.007, 18.543], [6.296, 4.365, 16.928], [2.76, 9.664, 22.645], [2.758, 6.165, 22.646], [4.054, 0.909, 22.275], [2.492, 4.525, 15.528], [3.893, 2.84, 18.476], [2.526, 4.348, 18.635], [1.432, 0.964, 16.745], [9.092, 5.675, 13.988], [6.881, 0.775, 17.034], [7.864, 7.895, 18.521], [2.804, 7.911, 20.688], [1.551, 9.731, 19.015], [5.199, 6.158, 22.698], [3.904, 5.973, 14.869], [8.008, 6.162, 22.651], [6.755, 2.602, 18.891], [5.32, 2.426, 17.072], [0.274, 4.411, 20.886], [9.332, 1.078, 16.732], [0.275, 7.911, 20.885], [10.452, 9.66, 22.698], [9.305, 7.91, 22.278], [1.126, 8.193, 16.676], [9.47, 9.38, 18.122], [5.323, 6.229, 16.492], [9.252, 2.757, 18.52], [7.835, 0.867, 15.21], [4.053, 4.408, 22.276], [8.054, 0.91, 20.693], [6.702, 9.813, 14.458], [8.01, 2.662, 22.652], [8.056, 7.909, 20.693], [10.56, 9.917, 16.41], [1.213, 4.269, 17.085], [6.642, 2.661, 21.178], [4.258, 0.632, 17.469], [6.971, 9.689, 19.065], [6.857, 6.121, 18.978], [2.804, 0.911, 20.689], [5.526, 0.911, 20.885], [9.307, 0.909, 22.276], [0.275, 0.91, 20.881], [1.389, 6.162, 21.172], [0.654, 7.813, 18.566], [5.201, 2.659, 22.702], [6.642, 9.66, 21.175], [8.212, 0.932, 18.564], [5.528, 7.909, 20.884], [9.304, 4.41, 22.279], [8.01, 9.663, 22.65], [7.898, 4.316, 18.42], [2.802, 4.411, 20.691], [10.451, 6.161, 22.7], [5.045, 6.104, 12.982], [7.483, 4.19, 14.815], [2.826, 8.047, 15.123], [9.489, 6.743, 18.408], [7.876, 7.899, 14.201], [1.913, 1.5, 12.693], [5.436, 9.598, 16.45], [4.154, 8.195, 13.022], [10.235, 7.829, 13.437], [6.363, 2.258, 15.183], [3.639, 5.21, 17.216], [5.112, 10.315, 12.958], [3.86, 9.999, 14.983], [3.769, 2.935, 15.652], [4.21, 7.858, 16.748], [10.317, 2.262, 12.873], [2.595, 1.244, 14.828], [9.128, 9.598, 15.111]]}, "notes_on_the_results": {"known_limit": "Where our DFT code holds a lanthanide's 4f shell in the core, it uses pslibrary's PAW files with an added f projector. That projector was set by agreement with VASP, so a repeat in VASP isn't wholly independent. "}, "run_times": ["melt and quench of 2 cells with the learned potential PET-MAD, 64 runs (162 atoms): 2,286 to 7,151 s each on 4 vCPUs (AMD EPYC, Intel Xeon).", "r²SCAN relaxation in our DFT code, 127 runs (162 atoms): 120 to 1,140 s each on 16 vCPUs (AMD EPYC, Intel Xeon).", "HSE06 single point in our DFT code, 4 runs (162 atoms): 818 to 1,476 s each on 16 vCPUs (Intel Xeon)."]}